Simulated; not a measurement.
{"material": "amorphous Si₀.₇Lu₀.₃O₁.₈₅ on 4H-SiC", "family": "amorphous insulators on GaN and silicon carbide", "design": {"channel": "4H-SiC", "host": "Si", "guest": "Lu", "share": 0.3, "nitrogen": 0}, "what": "one periodic stack of amorphous Si₀.₇Lu₀.₃O₁.₈₅ and 4H-SiC(0001), with two interfaces", "formula": "Lu10C120H24O75Si144", "method": "Quenched from the melt with the learned potential PET-MAD, and partly relaxed in r²SCAN with the channel's inner planes held. The barriers use this stack's line-up, HSE06 edges for the channel, and dielectric-dependent PBE0 edges for the vibrating glass. The channel is two mirrored halves, whose backs are capped with hydrogen and face each other across a gap.", "check_against_measurements": {"summary": "Barriers for holes were compared with 18 photoemission values from three groups, mostly of simple oxides on GaN. A change of insulator within one group's values was 0.63 eV off, against 1.03 eV for predicting no change, but among the metal oxides alone it was hardly better than predicting no change. Barriers for electrons failed the same check (1.6 eV off, no better than no change), and oxynitrides, the interface's own dipole and the other properties are unchecked.", "properties": {"barrier for holes": {"bar": "missed, with an error in a change of 0.63 eV, where 0.5 was allowed and predicting no change gives 1.03", "least_change_taken_as_resolved": "0.65 eV"}}, "failed": {"barrier for electrons": "an error in a change of 1.63 eV, against a bar of 0.50 and 1.60 for predicting no change"}}, "known_limit": "Against 12 measured cases on GaN and SiC, ten of this method's conduction edges were within about 0.8 eV, as often high as low. MgO's was about 3 eV too low, and that of an oxide of Al and Ti 1.5 eV too high. So a change in the barrier for electrons between insulators was no better than predicting none.", "caveats": ["By our own rule, a cell is partly crystallised if its cations' strongest Bragg peak is over half a perfect crystal's. Glassy ones have 0.15 to 0.4 of it, and some lie between.", "The hybrid's gaps of these glasses can miss those of real films by about 2 eV either way. Silica's is 9.9 eV against a measured 8.9 (Afanas'ev and Stesmans, 2000), and MgO's barriers on GaN are 2.3 eV for holes and 0.1 for electrons, against a measured 1.2 and 2.8 (Supardan and colleagues, 2019)."], "against_photoemission": "This very pair wasn't compared. In the check's SiO₂ on 4H-SiC, the insulator's conduction edge over the channel's valence edge is 0.13 eV above one group's measured value, and the barrier for holes is 0.88 eV above one group's measured value. This design may miss by another amount.", "quench_ps": 13.8, "partly_crystallised": false, "strongest_bragg_peak_of_the_cations": 0.231, "barriers_ev": {"electrons": 0.961, "holes": 3.837}, "r2scan_gap_at_one_k_point_ev": 1.763, "largest_force_left_ev_angstrom": 0.098, "structure_from_learned_potential": {"lattice_angstrom": [[9.228, 5.328, 0.0], [-9.228, 5.328, 0.0], [0.0, 0.0, 45.17]], "sites_fractional": [["Si", 0.0011, 0.5035, 0.6093], ["Si", 0.169, 0.8364, 0.6054], ["Si", 0.0034, 0.0023, 0.6068], ["Si", 0.168, 0.3348, 0.6087], ["Si", 0.3337, 0.6648, 0.6078], ["Si", 0.3339, 0.1694, 0.6056], ["Si", 0.5012, 0.5028, 0.607], ["Si", 0.667, 0.8346, 0.6086], ["Si", 0.5017, 0.0032, 0.6065], ["Si", 0.6659, 0.335, 0.6046], ["Si", 0.8349, 0.6658, 0.6073], ["Si", 0.8299, 0.1712, 0.6089], ["C", 0.1681, 0.6689, 0.5934], ["C", 0.3352, 0.002, 0.5922], ["C", 0.1667, 0.1682, 0.5924], ["C", 0.3333, 0.5007, 0.5926], ["C", 0.5008, 0.8344, 0.594], ["C", 0.4992, 0.335, 0.5922], ["C", 0.67, 0.6704, 0.5935], ["C", 0.8345, 0.0035, 0.5953], ["C", 0.6667, 0.1674, 0.5916], ["C", 0.8348, 0.5013, 0.5928], ["C", 0.0004, 0.8338, 0.5928], ["C", 0.9992, 0.3349, 0.5948], ["Si", 0.1668, 0.6667, 0.5514], ["Si", 0.3338, 0.0003, 0.5506], ["Si", 0.1666, 0.1673, 0.551], ["Si", 0.3329, 0.4999, 0.5514], ["Si", 0.5001, 0.8331, 0.5516], ["Si", 0.4994, 0.3335, 0.5507], ["Si", 0.6673, 0.6676, 0.5515], ["Si", 0.8335, 0.001, 0.552], ["Si", 0.667, 0.1666, 0.5506], ["Si", 0.834, 0.5004, 0.5512], ["Si", 0.9998, 0.8331, 0.551], ["Si", 0.9996, 0.3336, 0.5522], ["C", 0.1667, 0.5, 0.5371], ["C", 0.3333, 0.8333, 0.5371], ["C", 0.1667, 1.0, 0.5371], ["C", 0.3333, 0.3333, 0.5371], ["C", 0.5, 0.6667, 0.5371], ["C", 0.5, 0.1667, 0.5371], ["C", 0.6667, 0.5, 0.5371], ["C", 0.8333, 0.8333, 0.5371], ["C", 0.6667, 1.0, 0.5371], ["C", 0.8333, 0.3333, 0.5371], ["C", 0.0, 0.6667, 0.5371], ["C", 0.0, 0.1667, 0.5371], ["Si", 0.1667, 0.5, 0.4952], ["Si", 0.3333, 0.8333, 0.4952], ["Si", 0.1667, 1.0, 0.4952], ["Si", 0.3333, 0.3333, 0.4952], ["Si", 0.5, 0.6667, 0.4952], ["Si", 0.5, 0.1667, 0.4952], ["Si", 0.6667, 0.5, 0.4952], ["Si", 0.8333, 0.8333, 0.4952], ["Si", 0.6667, 1.0, 0.4952], ["Si", 0.8333, 0.3333, 0.4952], ["Si", 0.0, 0.6667, 0.4952], ["Si", 0.0, 0.1667, 0.4952], ["C", 0.1667, 0.6667, 0.4812], ["C", 0.3333, 0.0, 0.4812], ["C", 0.1667, 0.1667, 0.4812], ["C", 0.3333, 0.5, 0.4812], ["C", 0.5, 0.8333, 0.4812], ["C", 0.5, 0.3333, 0.4812], ["C", 0.6667, 0.6667, 0.4812], ["C", 0.8333, 0.0, 0.4812], ["C", 0.6667, 0.1667, 0.4812], ["C", 0.8333, 0.5, 0.4812], ["C", 0.0, 0.8333, 0.4812], ["C", 0.0, 0.3333, 0.4812], ["Si", 0.1667, 0.6667, 0.4395], ["Si", 0.3333, 0.0, 0.4395], ["Si", 0.1667, 0.1667, 0.4395], ["Si", 0.3333, 0.5, 0.4395], ["Si", 0.5, 0.8333, 0.4395], ["Si", 0.5, 0.3333, 0.4395], ["Si", 0.6667, 0.6667, 0.4395], ["Si", 0.8333, 0.0, 0.4395], ["Si", 0.6667, 0.1667, 0.4395], ["Si", 0.8333, 0.5, 0.4395], ["Si", 0.0, 0.8333, 0.4395], ["Si", 0.0, 0.3333, 0.4395], ["C", 1.0, 0.5, 0.4256], ["C", 0.1667, 0.8333, 0.4256], ["C", 0.0, 0.0, 0.4256], ["C", 0.1667, 0.3333, 0.4256], ["C", 0.3333, 0.6667, 0.4256], ["C", 0.3333, 0.1667, 0.4256], ["C", 0.5, 0.5, 0.4256], ["C", 0.6667, 0.8333, 0.4256], ["C", 0.5, 1.0, 0.4256], ["C", 0.6667, 0.3333, 0.4256], ["C", 0.8333, 0.6667, 0.4256], ["C", 0.8333, 0.1667, 0.4256], ["Si", 1.0, 0.5, 0.3837], ["Si", 0.1667, 0.8333, 0.3837], ["Si", 0.0, 0.0, 0.3837], ["Si", 0.1667, 0.3333, 0.3837], ["Si", 0.3333, 0.6667, 0.3837], ["Si", 0.3333, 0.1667, 0.3837], ["Si", 0.5, 0.5, 0.3837], ["Si", 0.6667, 0.8333, 0.3837], ["Si", 0.5, 1.0, 0.3837], ["Si", 0.6667, 0.3333, 0.3837], ["Si", 0.8333, 0.6667, 0.3837], ["Si", 0.8333, 0.1667, 0.3837], ["C", 0.1667, 0.6667, 0.3698], ["C", 0.3333, 0.0, 0.3698], ["C", 0.1667, 0.1667, 0.3698], ["C", 0.3333, 0.5, 0.3698], ["C", 0.5, 0.8333, 0.3698], ["C", 0.5, 0.3333, 0.3698], ["C", 0.6667, 0.6667, 0.3698], ["C", 0.8333, 0.0, 0.3698], ["C", 0.6667, 0.1667, 0.3698], ["C", 0.8333, 0.5, 0.3698], ["C", 0.0, 0.8333, 0.3698], ["C", 0.0, 0.3333, 0.3698], ["H", 0.1667, 0.6667, 0.3461], ["H", 0.3333, 0.0, 0.3461], ["H", 0.1667, 0.1667, 0.3461], ["H", 0.3333, 0.5, 0.3461], ["H", 0.5, 0.8333, 0.3461], ["H", 0.5, 0.3333, 0.3461], ["H", 0.6667, 0.6667, 0.3461], ["H", 0.8333, 0.0, 0.3461], ["H", 0.6667, 0.1667, 0.3461], ["H", 0.8333, 0.5, 0.3461], ["H", 0.0, 0.8333, 0.3461], ["H", 0.0, 0.3333, 0.3461], ["Si", 0.9995, 0.5009, 0.0024], ["Si", 0.1663, 0.8301, 0.0026], ["Si", 0.9989, 0.0028, 0.9988], ["Si", 0.164, 0.3368, 0.9994], ["Si", 0.3385, 0.6717, 0.9998], ["Si", 0.3299, 0.1562, 0.9979], ["Si", 0.4992, 0.4989, 0.0013], ["Si", 0.6662, 0.8328, 0.0024], ["Si", 0.5037, 0.9976, 0.001], ["Si", 0.6659, 0.3365, 1.0], ["Si", 0.8298, 0.665, 0.0003], ["Si", 0.8364, 0.1722, 0.9999], ["C", 0.1689, 0.6655, 0.0146], ["C", 0.3354, 0.998, 0.0144], ["C", 0.168, 0.1682, 0.0118], ["C", 0.3325, 0.5011, 0.0129], ["C", 0.5009, 0.8334, 0.016], ["C", 0.4947, 0.3276, 0.0134], ["C", 0.6661, 0.6661, 0.0152], ["C", 0.8343, 0.0031, 0.0134], ["C", 0.6679, 0.1694, 0.0129], ["C", 0.8326, 0.5012, 0.0148], ["C", 0.9978, 0.8343, 0.0131], ["C", 0.0001, 0.334, 0.0156], ["Si", 0.1676, 0.6664, 0.0562], ["Si", 0.3343, 0.0004, 0.056], ["Si", 0.1673, 0.1672, 0.0549], ["Si", 0.3329, 0.5003, 0.0555], ["Si", 0.4997, 0.8331, 0.0567], ["Si", 0.4984, 0.3314, 0.0554], ["Si", 0.6667, 0.6665, 0.0563], ["Si", 0.834, 0.001, 0.0556], ["Si", 0.6671, 0.1675, 0.0555], ["Si", 0.8328, 0.5001, 0.0561], ["Si", 0.9989, 0.8336, 0.0555], ["Si", 0.9999, 0.3331, 0.0564], ["C", 0.1667, 0.5, 0.0696], ["C", 0.3333, 0.8333, 0.0696], ["C", 0.1667, 1.0, 0.0696], ["C", 0.3333, 0.3333, 0.0696], ["C", 0.5, 0.6667, 0.0696], ["C", 0.5, 0.1667, 0.0696], ["C", 0.6667, 0.5, 0.0696], ["C", 0.8333, 0.8333, 0.0696], ["C", 0.6667, 1.0, 0.0696], ["C", 0.8333, 0.3333, 0.0696], ["C", 0.0, 0.6667, 0.0696], ["C", 0.0, 0.1667, 0.0696], ["Si", 0.1667, 0.5, 0.1115], ["Si", 0.3333, 0.8333, 0.1115], ["Si", 0.1667, 1.0, 0.1115], ["Si", 0.3333, 0.3333, 0.1115], ["Si", 0.5, 0.6667, 0.1115], ["Si", 0.5, 0.1667, 0.1115], ["Si", 0.6667, 0.5, 0.1115], ["Si", 0.8333, 0.8333, 0.1115], ["Si", 0.6667, 1.0, 0.1115], ["Si", 0.8333, 0.3333, 0.1115], ["Si", 0.0, 0.6667, 0.1115], ["Si", 0.0, 0.1667, 0.1115], ["C", 0.1667, 0.6667, 0.1254], ["C", 0.3333, 0.0, 0.1254], ["C", 0.1667, 0.1667, 0.1254], ["C", 0.3333, 0.5, 0.1254], ["C", 0.5, 0.8333, 0.1254], ["C", 0.5, 0.3333, 0.1254], ["C", 0.6667, 0.6667, 0.1254], ["C", 0.8333, 0.0, 0.1254], ["C", 0.6667, 0.1667, 0.1254], ["C", 0.8333, 0.5, 0.1254], ["C", 0.0, 0.8333, 0.1254], ["C", 0.0, 0.3333, 0.1254], ["Si", 0.1667, 0.6667, 0.1672], ["Si", 0.3333, 0.0, 0.1672], ["Si", 0.1667, 0.1667, 0.1672], ["Si", 0.3333, 0.5, 0.1672], ["Si", 0.5, 0.8333, 0.1672], ["Si", 0.5, 0.3333, 0.1672], ["Si", 0.6667, 0.6667, 0.1672], ["Si", 0.8333, 0.0, 0.1672], ["Si", 0.6667, 0.1667, 0.1672], ["Si", 0.8333, 0.5, 0.1672], ["Si", 0.0, 0.8333, 0.1672], ["Si", 0.0, 0.3333, 0.1672], ["C", 1.0, 0.5, 0.181], ["C", 0.1667, 0.8333, 0.181], ["C", 0.0, 0.0, 0.181], ["C", 0.1667, 0.3333, 0.181], ["C", 0.3333, 0.6667, 0.181], ["C", 0.3333, 0.1667, 0.181], ["C", 0.5, 0.5, 0.181], ["C", 0.6667, 0.8333, 0.181], ["C", 0.5, 1.0, 0.181], ["C", 0.6667, 0.3333, 0.181], ["C", 0.8333, 0.6667, 0.181], ["C", 0.8333, 0.1667, 0.181], ["Si", 1.0, 0.5, 0.223], ["Si", 0.1667, 0.8333, 0.223], ["Si", 0.0, 0.0, 0.223], ["Si", 0.1667, 0.3333, 0.223], ["Si", 0.3333, 0.6667, 0.223], ["Si", 0.3333, 0.1667, 0.223], ["Si", 0.5, 0.5, 0.223], ["Si", 0.6667, 0.8333, 0.223], ["Si", 0.5, 1.0, 0.223], ["Si", 0.6667, 0.3333, 0.223], ["Si", 0.8333, 0.6667, 0.223], ["Si", 0.8333, 0.1667, 0.223], ["C", 0.1667, 0.6667, 0.2369], ["C", 0.3333, 0.0, 0.2369], ["C", 0.1667, 0.1667, 0.2369], ["C", 0.3333, 0.5, 0.2369], ["C", 0.5, 0.8333, 0.2369], ["C", 0.5, 0.3333, 0.2369], ["C", 0.6667, 0.6667, 0.2369], ["C", 0.8333, 0.0, 0.2369], ["C", 0.6667, 0.1667, 0.2369], ["C", 0.8333, 0.5, 0.2369], ["C", 0.0, 0.8333, 0.2369], ["C", 0.0, 0.3333, 0.2369], ["H", 0.1667, 0.6667, 0.2606], ["H", 0.3333, 0.0, 0.2606], ["H", 0.1667, 0.1667, 0.2606], ["H", 0.3333, 0.5, 0.2606], ["H", 0.5, 0.8333, 0.2606], ["H", 0.5, 0.3333, 0.2606], ["H", 0.6667, 0.6667, 0.2606], ["H", 0.8333, 0.0, 0.2606], ["H", 0.6667, 0.1667, 0.2606], ["H", 0.8333, 0.5, 0.2606], ["H", 0.0, 0.8333, 0.2606], ["H", 0.0, 0.3333, 0.2606], ["Si", 0.4172, 0.862, 0.831], ["O", 0.6678, 0.8421, 0.6449], ["O", 0.5707, 0.2298, 0.7868], ["Si", 0.7445, 0.3883, 0.8463], ["O", 0.8562, 0.4798, 0.8201], ["Lu", 0.1804, 0.6751, 0.6709], ["O", 0.5625, 0.8441, 0.9159], ["O", 0.1686, 0.8246, 0.9671], ["O", 0.0992, 0.9208, 0.9216], ["Si", 0.1765, 0.0091, 0.6555], ["O", 0.664, 0.3612, 0.9642], ["O", 0.4027, 0.3425, 0.7839], ["O", 0.1808, 0.4121, 0.7552], ["O", 0.6276, 0.4899, 0.916], ["O", 0.1612, 0.8806, 0.7415], ["O", 0.1113, 0.1633, 0.9102], ["O", 0.262, 0.6948, 0.7535], ["O", 0.0495, 0.1141, 0.8539], ["O", 0.7395, 0.4948, 0.6933], ["O", 0.6712, 0.9223, 0.7041], ["O", 0.7355, 0.0461, 0.8791], ["Si", 0.7079, 0.6747, 0.7822], ["O", 0.6582, 0.3203, 0.6405], ["O", 0.3686, 0.6981, 0.9636], ["Si", 0.5901, 0.3418, 0.6999], ["O", 0.1405, 0.348, 0.9634], ["O", 0.5828, 0.1784, 0.8978], ["O", 0.9951, 0.7348, 0.6961], ["O", 0.6534, 0.8333, 0.9665], ["O", 0.7966, 0.1737, 0.6453], ["Lu", 0.8233, 0.3783, 0.772], ["Si", 0.2417, 0.9527, 0.9431], ["Si", 0.9805, 0.4555, 0.8859], ["O", 0.7317, 0.1301, 0.7697], ["Si", 0.1178, 0.3366, 0.7867], ["O", 0.3127, 0.1105, 0.9614], ["Si", 0.8334, 0.6528, 0.6788], ["O", 0.2448, 0.7822, 0.8324], ["O", 0.0986, 0.6238, 0.8791], ["Lu", 0.2253, 0.8698, 0.8806], ["O", 0.3366, 0.8318, 0.7049], ["Lu", 0.4942, 0.3107, 0.8911], ["O", 0.5897, 0.3848, 0.8478], ["Lu", 0.9079, 0.1601, 0.8331], ["O", 0.4475, 0.9746, 0.7521], ["O", 0.4636, 0.958, 0.862], ["Lu", 0.0952, 0.5464, 0.8288], ["O", 0.4433, 0.341, 0.6951], ["Lu", 0.3495, 0.4495, 0.6733], ["O", 0.8035, 0.6442, 0.9642], ["Si", 0.5177, 0.8386, 0.9506], ["O", 0.5155, 0.9802, 0.9649], ["Si", 0.619, 0.1019, 0.8725], ["O", 0.3185, 0.3426, 0.8693], ["O", 0.1761, 0.3321, 0.644], ["O", 0.9683, 0.9526, 0.7294], ["O", 0.5147, 0.0271, 0.643], ["Lu", 0.4952, 0.7687, 0.7272], ["Si", 0.5381, 0.3474, 0.7684], ["O", 0.329, 0.6596, 0.6438], ["Si", 0.6467, 0.7916, 0.8339], ["O", 0.6799, 0.7826, 0.8689], ["O", 0.3174, 0.1493, 0.642], ["Lu", 0.4208, 0.434, 0.8264], ["Si", 0.2925, 0.8514, 0.7374], ["O", 0.0274, 0.9973, 0.6431], ["O", 0.2745, 0.0925, 0.8774], ["O", 0.5929, 0.3209, 0.737], ["O", 0.1776, 0.8602, 0.643], ["O", 0.9877, 0.3795, 0.9162], ["Si", 0.1504, 0.5289, 0.7371], ["O", 0.0099, 0.5229, 0.6447], ["O", 0.9985, 0.4912, 0.9664], ["O", 0.0074, 0.369, 0.859], ["O", 0.6195, 0.2085, 0.69], ["O", 0.2292, 0.4382, 0.8133], ["O", 0.8484, 0.9256, 0.9138], ["O", 0.6824, 0.5103, 0.7757], ["O", 0.2077, 0.536, 0.7042], ["O", 0.8222, 0.4406, 0.8788], ["Si", 0.9975, 0.3531, 0.9507], ["O", 0.5022, 0.9755, 0.8058], ["Si", 0.6577, 0.5027, 0.9501], ["O", 0.8457, 0.6613, 0.6434], ["O", 0.999, 0.0146, 0.9627], ["Si", 0.707, 0.8953, 0.8957], ["O", 0.9828, 0.3616, 0.7975], ["O", 0.7796, 0.762, 0.6886], ["O", 0.5087, 0.5062, 0.642], ["O", 0.7532, 0.9422, 0.8186], ["Lu", 0.8614, 0.9724, 0.7645], ["Si", 0.6599, 0.8049, 0.6796], ["O", 0.5065, 0.6636, 0.6908], ["Si", 0.1815, 0.1776, 0.8763], ["O", 0.1788, 0.0094, 0.6908], ["Si", 0.5645, 0.0759, 0.7769], ["O", 0.0332, 0.162, 0.7897], ["O", 0.9883, 0.4945, 0.743], ["O", 0.6291, 0.646, 0.8167], ["O", 0.8709, 0.7979, 0.785], ["O", 0.4739, 0.7465, 0.8335], ["O", 0.7056, 0.213, 0.8443], ["Si", 0.0108, 0.0095, 0.927], ["O", 0.5159, 0.5006, 0.9656], ["Si", 0.0632, 0.8944, 0.7145], ["Si", 0.6506, 0.1783, 0.6561], ["O", 0.6284, 0.7413, 0.7619], ["O", 0.8591, 0.2021, 0.9636], ["O", 0.3329, 0.9172, 0.9202]]}, "structure_after_r2scan": {"lattice_angstrom": [[9.228, 5.328, 0.0], [-9.228, 5.328, 0.0], [0.0, 0.0, 45.17]], "sites_fractional": [["Si", 0.9999, 0.5019, 0.6085], ["Si", 0.1684, 0.8354, 0.6048], ["Si", 0.0031, 0.0012, 0.6063], ["Si", 0.1676, 0.3337, 0.6079], ["Si", 0.3335, 0.6642, 0.6072], ["Si", 0.3331, 0.1679, 0.605], ["Si", 0.501, 0.5019, 0.6063], ["Si", 0.6669, 0.8341, 0.6084], ["Si", 0.5013, 0.0027, 0.6059], ["Si", 0.6652, 0.3342, 0.6042], ["Si", 0.834, 0.6646, 0.6068], ["Si", 0.83, 0.1704, 0.6082], ["C", 0.1676, 0.668, 0.5932], ["C", 0.3348, 0.0011, 0.5919], ["C", 0.1663, 0.1674, 0.5921], ["C", 0.3333, 0.5001, 0.5924], ["C", 0.5009, 0.834, 0.5939], ["C", 0.4988, 0.3341, 0.5921], ["C", 0.6697, 0.6701, 0.5934], ["C", 0.8343, 0.0026, 0.5952], ["C", 0.6666, 0.1671, 0.5913], ["C", 0.8338, 0.5004, 0.5926], ["C", 0.9995, 0.8326, 0.5926], ["C", 0.9991, 0.334, 0.5945], ["Si", 0.1667, 0.6666, 0.5512], ["Si", 0.3338, 0.0001, 0.5505], ["Si", 0.1665, 0.1671, 0.5508], ["Si", 0.333, 0.4998, 0.5512], ["Si", 0.5002, 0.8331, 0.5515], ["Si", 0.4992, 0.3333, 0.5506], ["Si", 0.6673, 0.6676, 0.5514], ["Si", 0.8336, 0.0008, 0.5519], ["Si", 0.667, 0.1666, 0.5504], ["Si", 0.8338, 0.5001, 0.551], ["Si", 0.9996, 0.8328, 0.5509], ["Si", 0.9995, 0.3333, 0.552], ["C", 0.1667, 0.5, 0.5371], ["C", 0.3333, 0.8333, 0.5371], ["C", 0.1667, 1.0, 0.5371], ["C", 0.3333, 0.3333, 0.5371], ["C", 0.5, 0.6667, 0.5371], ["C", 0.5, 0.1667, 0.5371], ["C", 0.6667, 0.5, 0.5371], ["C", 0.8333, 0.8333, 0.5371], ["C", 0.6667, 1.0, 0.5371], ["C", 0.8333, 0.3333, 0.5371], ["C", 0.0, 0.6667, 0.5371], ["C", 0.0, 0.1667, 0.5371], ["Si", 0.1667, 0.5, 0.4952], ["Si", 0.3333, 0.8333, 0.4952], ["Si", 0.1667, 1.0, 0.4952], ["Si", 0.3333, 0.3333, 0.4952], ["Si", 0.5, 0.6667, 0.4952], ["Si", 0.5, 0.1667, 0.4952], ["Si", 0.6667, 0.5, 0.4952], ["Si", 0.8333, 0.8333, 0.4952], ["Si", 0.6667, 1.0, 0.4952], ["Si", 0.8333, 0.3333, 0.4952], ["Si", 0.0, 0.6667, 0.4952], ["Si", 0.0, 0.1667, 0.4952], ["C", 0.1667, 0.6667, 0.4812], ["C", 0.3333, 0.0, 0.4812], ["C", 0.1667, 0.1667, 0.4812], ["C", 0.3333, 0.5, 0.4812], ["C", 0.5, 0.8333, 0.4812], ["C", 0.5, 0.3333, 0.4812], ["C", 0.6667, 0.6667, 0.4812], ["C", 0.8333, 0.0, 0.4812], ["C", 0.6667, 0.1667, 0.4812], ["C", 0.8333, 0.5, 0.4812], ["C", 0.0, 0.8333, 0.4812], ["C", 0.0, 0.3333, 0.4812], ["Si", 0.1667, 0.6667, 0.4395], ["Si", 0.3333, 0.0, 0.4395], ["Si", 0.1667, 0.1667, 0.4395], ["Si", 0.3333, 0.5, 0.4395], ["Si", 0.5, 0.8333, 0.4395], ["Si", 0.5, 0.3333, 0.4395], ["Si", 0.6667, 0.6667, 0.4395], ["Si", 0.8333, 0.0, 0.4395], ["Si", 0.6667, 0.1667, 0.4395], ["Si", 0.8333, 0.5, 0.4395], ["Si", 0.0, 0.8333, 0.4395], ["Si", 0.0, 0.3333, 0.4395], ["C", 1.0, 0.5, 0.4256], ["C", 0.1667, 0.8333, 0.4256], ["C", 0.0, 0.0, 0.4256], ["C", 0.1667, 0.3333, 0.4256], ["C", 0.3333, 0.6667, 0.4256], ["C", 0.3333, 0.1667, 0.4256], ["C", 0.5, 0.5, 0.4256], ["C", 0.6667, 0.8333, 0.4256], ["C", 0.5, 1.0, 0.4256], ["C", 0.6667, 0.3333, 0.4256], ["C", 0.8333, 0.6667, 0.4256], ["C", 0.8333, 0.1667, 0.4256], ["Si", 1.0, 0.5, 0.3837], ["Si", 0.1667, 0.8333, 0.3837], ["Si", 0.0, 0.0, 0.3837], ["Si", 0.1667, 0.3333, 0.3837], ["Si", 0.3333, 0.6667, 0.3837], ["Si", 0.3333, 0.1667, 0.3837], ["Si", 0.5, 0.5, 0.3837], ["Si", 0.6667, 0.8333, 0.3837], ["Si", 0.5, 1.0, 0.3837], ["Si", 0.6667, 0.3333, 0.3837], ["Si", 0.8333, 0.6667, 0.3837], ["Si", 0.8333, 0.1667, 0.3837], ["C", 0.1667, 0.6667, 0.3698], ["C", 0.3333, 0.0, 0.3698], ["C", 0.1667, 0.1667, 0.3698], ["C", 0.3333, 0.5, 0.3698], ["C", 0.5, 0.8333, 0.3698], ["C", 0.5, 0.3333, 0.3698], ["C", 0.6667, 0.6667, 0.3698], ["C", 0.8333, 0.0, 0.3698], ["C", 0.6667, 0.1667, 0.3698], ["C", 0.8333, 0.5, 0.3698], ["C", 0.0, 0.8333, 0.3698], ["C", 0.0, 0.3333, 0.3698], ["H", 0.1667, 0.6667, 0.3461], ["H", 0.3333, 0.0, 0.3461], ["H", 0.1667, 0.1667, 0.3461], ["H", 0.3333, 0.5, 0.3461], ["H", 0.5, 0.8333, 0.3461], ["H", 0.5, 0.3333, 0.3461], ["H", 0.6667, 0.6667, 0.3461], ["H", 0.8333, 0.0, 0.3461], ["H", 0.6667, 0.1667, 0.3461], ["H", 0.8333, 0.5, 0.3461], ["H", 0.0, 0.8333, 0.3461], ["H", 0.0, 0.3333, 0.3461], ["Si", 0.9988, 0.4992, 0.002], ["Si", 0.1653, 0.8281, 0.0021], ["Si", 0.9978, 0.0006, 0.9986], ["Si", 0.1636, 0.3346, 0.9993], ["Si", 0.3373, 0.6693, 0.9996], ["Si", 0.3289, 0.1545, 0.9977], ["Si", 0.4985, 0.4971, 0.0008], ["Si", 0.6658, 0.8311, 0.0021], ["Si", 0.5028, 0.9959, 0.0006], ["Si", 0.6651, 0.3344, 0.9998], ["Si", 0.829, 0.663, 0.9998], ["Si", 0.8353, 0.1697, 0.9998], ["C", 0.1678, 0.6639, 0.0143], ["C", 0.3344, 0.9962, 0.014], ["C", 0.1671, 0.1662, 0.0116], ["C", 0.3322, 0.4993, 0.0127], ["C", 0.5003, 0.8318, 0.0158], ["C", 0.494, 0.326, 0.0131], ["C", 0.6655, 0.6646, 0.0148], ["C", 0.8336, 0.0011, 0.0133], ["C", 0.6668, 0.1675, 0.0127], ["C", 0.8323, 0.4996, 0.0144], ["C", 0.9972, 0.8325, 0.0127], ["C", 0.9996, 0.3325, 0.0154], ["Si", 0.1674, 0.666, 0.056], ["Si", 0.3342, 1.0, 0.0558], ["Si", 0.1671, 0.1669, 0.0549], ["Si", 0.3329, 0.5, 0.0554], ["Si", 0.4995, 0.8328, 0.0565], ["Si", 0.4981, 0.331, 0.0553], ["Si", 0.6665, 0.6662, 0.0561], ["Si", 0.8338, 0.0006, 0.0555], ["Si", 0.6668, 0.1671, 0.0554], ["Si", 0.8329, 0.4999, 0.0559], ["Si", 0.9986, 0.8331, 0.0554], ["Si", 0.9998, 0.3329, 0.0563], ["C", 0.1667, 0.5, 0.0696], ["C", 0.3333, 0.8333, 0.0696], ["C", 0.1667, 1.0, 0.0696], ["C", 0.3333, 0.3333, 0.0696], ["C", 0.5, 0.6667, 0.0696], ["C", 0.5, 0.1667, 0.0696], ["C", 0.6667, 0.5, 0.0696], ["C", 0.8333, 0.8333, 0.0696], ["C", 0.6667, 1.0, 0.0696], ["C", 0.8333, 0.3333, 0.0696], ["C", 0.0, 0.6667, 0.0696], ["C", 0.0, 0.1667, 0.0696], ["Si", 0.1667, 0.5, 0.1115], ["Si", 0.3333, 0.8333, 0.1115], ["Si", 0.1667, 1.0, 0.1115], ["Si", 0.3333, 0.3333, 0.1115], ["Si", 0.5, 0.6667, 0.1115], ["Si", 0.5, 0.1667, 0.1115], ["Si", 0.6667, 0.5, 0.1115], ["Si", 0.8333, 0.8333, 0.1115], ["Si", 0.6667, 1.0, 0.1115], ["Si", 0.8333, 0.3333, 0.1115], ["Si", 0.0, 0.6667, 0.1115], ["Si", 0.0, 0.1667, 0.1115], ["C", 0.1667, 0.6667, 0.1254], ["C", 0.3333, 0.0, 0.1254], ["C", 0.1667, 0.1667, 0.1254], ["C", 0.3333, 0.5, 0.1254], ["C", 0.5, 0.8333, 0.1254], ["C", 0.5, 0.3333, 0.1254], ["C", 0.6667, 0.6667, 0.1254], ["C", 0.8333, 0.0, 0.1254], ["C", 0.6667, 0.1667, 0.1254], ["C", 0.8333, 0.5, 0.1254], ["C", 0.0, 0.8333, 0.1254], ["C", 0.0, 0.3333, 0.1254], ["Si", 0.1667, 0.6667, 0.1672], ["Si", 0.3333, 0.0, 0.1672], ["Si", 0.1667, 0.1667, 0.1672], ["Si", 0.3333, 0.5, 0.1672], ["Si", 0.5, 0.8333, 0.1672], ["Si", 0.5, 0.3333, 0.1672], ["Si", 0.6667, 0.6667, 0.1672], ["Si", 0.8333, 0.0, 0.1672], ["Si", 0.6667, 0.1667, 0.1672], ["Si", 0.8333, 0.5, 0.1672], ["Si", 0.0, 0.8333, 0.1672], ["Si", 0.0, 0.3333, 0.1672], ["C", 1.0, 0.5, 0.181], ["C", 0.1667, 0.8333, 0.181], ["C", 0.0, 0.0, 0.181], ["C", 0.1667, 0.3333, 0.181], ["C", 0.3333, 0.6667, 0.181], ["C", 0.3333, 0.1667, 0.181], ["C", 0.5, 0.5, 0.181], ["C", 0.6667, 0.8333, 0.181], ["C", 0.5, 1.0, 0.181], ["C", 0.6667, 0.3333, 0.181], ["C", 0.8333, 0.6667, 0.181], ["C", 0.8333, 0.1667, 0.181], ["Si", 1.0, 0.5, 0.223], ["Si", 0.1667, 0.8333, 0.223], ["Si", 0.0, 0.0, 0.223], ["Si", 0.1667, 0.3333, 0.223], ["Si", 0.3333, 0.6667, 0.223], ["Si", 0.3333, 0.1667, 0.223], ["Si", 0.5, 0.5, 0.223], ["Si", 0.6667, 0.8333, 0.223], ["Si", 0.5, 1.0, 0.223], ["Si", 0.6667, 0.3333, 0.223], ["Si", 0.8333, 0.6667, 0.223], ["Si", 0.8333, 0.1667, 0.223], ["C", 0.1667, 0.6667, 0.2369], ["C", 0.3333, 0.0, 0.2369], ["C", 0.1667, 0.1667, 0.2369], ["C", 0.3333, 0.5, 0.2369], ["C", 0.5, 0.8333, 0.2369], ["C", 0.5, 0.3333, 0.2369], ["C", 0.6667, 0.6667, 0.2369], ["C", 0.8333, 0.0, 0.2369], ["C", 0.6667, 0.1667, 0.2369], ["C", 0.8333, 0.5, 0.2369], ["C", 0.0, 0.8333, 0.2369], ["C", 0.0, 0.3333, 0.2369], ["H", 0.1667, 0.6667, 0.2606], ["H", 0.3333, 0.0, 0.2606], ["H", 0.1667, 0.1667, 0.2606], ["H", 0.3333, 0.5, 0.2606], ["H", 0.5, 0.8333, 0.2606], ["H", 0.5, 0.3333, 0.2606], ["H", 0.6667, 0.6667, 0.2606], ["H", 0.8333, 0.0, 0.2606], ["H", 0.6667, 0.1667, 0.2606], ["H", 0.8333, 0.5, 0.2606], ["H", 0.0, 0.8333, 0.2606], ["H", 0.0, 0.3333, 0.2606], ["Si", 0.4116, 0.8518, 0.8305], ["O", 0.6686, 0.8421, 0.6449], ["O", 0.5647, 0.221, 0.7863], ["Si", 0.7396, 0.3789, 0.8469], ["O", 0.8502, 0.4697, 0.8204], ["Lu", 0.1771, 0.6693, 0.6699], ["O", 0.5573, 0.8375, 0.9159], ["O", 0.1682, 0.8207, 0.9665], ["O", 0.0952, 0.9143, 0.9216], ["Si", 0.1761, 0.0063, 0.6551], ["O", 0.6623, 0.3574, 0.9638], ["O", 0.401, 0.3396, 0.7835], ["O", 0.1767, 0.4054, 0.7547], ["O", 0.6277, 0.4839, 0.9156], ["O", 0.1572, 0.8751, 0.7412], ["O", 0.106, 0.1536, 0.9092], ["O", 0.2557, 0.6876, 0.7532], ["O", 0.0439, 0.1066, 0.8522], ["O", 0.7381, 0.4907, 0.693], ["O", 0.6721, 0.9164, 0.7053], ["O", 0.73, 0.0378, 0.8789], ["Si", 0.7037, 0.6663, 0.782], ["O", 0.6573, 0.3181, 0.6401], ["O", 0.3667, 0.6943, 0.9632], ["Si", 0.5891, 0.3369, 0.6994], ["O", 0.1407, 0.3445, 0.9631], ["O", 0.5754, 0.1707, 0.8967], ["O", 0.9934, 0.7309, 0.6954], ["O", 0.6527, 0.8312, 0.9661], ["O", 0.7968, 0.173, 0.6446], ["Lu", 0.8184, 0.3712, 0.7721], ["Si", 0.2396, 0.9492, 0.9429], ["Si", 0.9785, 0.4441, 0.886], ["O", 0.7267, 0.1223, 0.7695], ["Si", 0.114, 0.3286, 0.7861], ["O", 0.3102, 0.1078, 0.9608], ["Si", 0.8313, 0.6483, 0.6782], ["O", 0.2393, 0.7727, 0.8317], ["O", 0.0957, 0.6126, 0.8786], ["Lu", 0.2204, 0.8595, 0.8802], ["O", 0.3313, 0.825, 0.7047], ["Lu", 0.4849, 0.3015, 0.8921], ["O", 0.5852, 0.3764, 0.8488], ["Lu", 0.9005, 0.1515, 0.8317], ["O", 0.4435, 0.9695, 0.7515], ["O", 0.4592, 0.9488, 0.8613], ["Lu", 0.0908, 0.5368, 0.8289], ["O", 0.4424, 0.3349, 0.6937], ["Lu", 0.3484, 0.4464, 0.6722], ["O", 0.8022, 0.6414, 0.9635], ["Si", 0.5157, 0.835, 0.9507], ["O", 0.5141, 0.9775, 0.9644], ["Si", 0.6133, 0.0927, 0.8721], ["O", 0.3118, 0.3308, 0.8687], ["O", 0.1758, 0.3309, 0.6432], ["O", 0.9662, 0.9484, 0.7281], ["O", 0.5148, 0.0265, 0.6424], ["Lu", 0.489, 0.7606, 0.727], ["Si", 0.5349, 0.3405, 0.7682], ["O", 0.3273, 0.6571, 0.6432], ["Si", 0.6403, 0.782, 0.834], ["O", 0.6719, 0.7736, 0.869], ["O", 0.3162, 0.1464, 0.6416], ["Lu", 0.4169, 0.4263, 0.8264], ["Si", 0.2878, 0.8452, 0.7372], ["O", 0.0279, 0.9955, 0.6426], ["O", 0.263, 0.078, 0.8753], ["O", 0.5867, 0.3146, 0.7365], ["O", 0.1769, 0.8574, 0.6426], ["O", 0.9883, 0.3696, 0.9161], ["Si", 0.1452, 0.5218, 0.7368], ["O", 0.0071, 0.5195, 0.644], ["O", 0.9979, 0.4877, 0.9658], ["O", 0.0027, 0.3577, 0.8587], ["O", 0.6212, 0.2059, 0.6895], ["O", 0.2253, 0.4292, 0.8127], ["O", 0.8454, 0.9178, 0.913], ["O", 0.6805, 0.5026, 0.7755], ["O", 0.2031, 0.5295, 0.7039], ["O", 0.8203, 0.4289, 0.8791], ["Si", 0.997, 0.3484, 0.951], ["O", 0.4953, 0.9633, 0.805], ["Si", 0.6567, 0.4988, 0.9499], ["O", 0.8442, 0.6584, 0.6429], ["O", 0.9955, 0.0107, 0.9623], ["Si", 0.7016, 0.8877, 0.8958], ["O", 0.9797, 0.3549, 0.7969], ["O", 0.7763, 0.7561, 0.6881], ["O", 0.5079, 0.505, 0.6415], ["O", 0.7452, 0.9322, 0.8185], ["Lu", 0.8539, 0.9644, 0.7625], ["Si", 0.6595, 0.8028, 0.6794], ["O", 0.5037, 0.662, 0.6899], ["Si", 0.1734, 0.1659, 0.8751], ["O", 0.1784, 0.0052, 0.6905], ["Si", 0.5592, 0.0676, 0.7767], ["O", 0.0264, 0.1539, 0.7884], ["O", 0.982, 0.4845, 0.7425], ["O", 0.6267, 0.6384, 0.8166], ["O", 0.8662, 0.7914, 0.7835], ["O", 0.4669, 0.7348, 0.8327], ["O", 0.699, 0.2031, 0.8437], ["Si", 0.0067, 0.0023, 0.9269], ["O", 0.5145, 0.4971, 0.9649], ["Si", 0.062, 0.8897, 0.7139], ["Si", 0.651, 0.1766, 0.6555], ["O", 0.6191, 0.7264, 0.7615], ["O", 0.8576, 0.1981, 0.9634], ["O", 0.3304, 0.9157, 0.9194]]}, "definitions": "The barrier for holes is the channel's valence edge less the insulator's, and that for electrons is the insulator's conduction edge less the channel's. By our own rule, the glass's valence edge passes over one filled level for every 20 anions, which in oxides usually puts it 0.2 to 0.7 eV under the highest, and with nitrogen can put it further. Its conduction edge passes over up to as many empty levels that are spread over fewer than ten atoms.", "run_times": ["r²SCAN and HSE06 on the channel's crystal (8 atoms): 8 s on 16 vCPUs (Intel Xeon).", "melt, quench and vibrations of the glass with PET-MAD, 6 runs (114 atoms): 1,814 to 2,369 s each on 4 vCPUs (AMD EPYC).", "r²SCAN relaxation of the glass in the DFT code, 6 runs (114 atoms): 344 to 899 s each on 16 vCPUs (Intel Xeon).", "levels of the glass in the DFT code, once with HSE06 and twice with dielectric-dependent PBE0, 6 runs (114 atoms): 477 to 920 s each on 16 vCPUs (Intel Xeon).", "melt and quench of the insulator on the channel with PET-MAD, 10 runs (277 atoms): 853 to 2,072 s each on 16 vCPUs (AMD EPYC, Intel Xeon).", "r²SCAN relaxation of the stack in the DFT code, 10 runs (373 atoms): 200 to 571 s each on 16 vCPUs (Intel Xeon)."]}